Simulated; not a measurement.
{"formula": "Sr2ZnP2", "space_group": "Cmc2_1", "property": "self-trapping of a carrier as a small polaron", "of": {"carrier": "hole"}, "method": {"name": "r²SCAN+rVV10 supercell at one k-point, searched from several distortions in PBEsol, with the carrier's self-interaction avoided by taking its energy from an orbital of the distorted, neutral cell and its forces from a run with a twentieth of it", "program": "VASP 6.6.1, with our DFT code for the permittivities", "known_error": "In 34 cases in oxides and halides, of which only three were free holes, it agreed with measurement on whether a carrier traps itself."}, "notes": ["A starting distortion around a single atom was calculated for P, and for no other element.", "Only a few of the crystal's bonds and sites were distorted, so a trap elsewhere isn't ruled out.", "The remaining notes are on the crystal's structure and ground state.", "The gap in r²SCAN+rVV10 is typically 20 to 30% too narrow, by our tests."], "values": {"trapping_energy_eV": 0.0}, "structure": {"cell": {"a": 4.197, "b": 16.093, "c": 7.395}, "sites": [["Sr", "4a", 0, 0.0348, 0], ["Sr", "4a", 0, 0.2064, 0.3281], ["Zn", "4a", 0, 0.4054, 0.1412], ["P", "4a", 0, 0.165, 0.7215], ["P", "4a", 0, 0.4385, 0.7982]], "relaxed_in": "r²SCAN+rVV10", "starting_structure": "a calculated one from the Alexandria database"}, "ground_state": {"method": "r²SCAN+rVV10", "program": "our DFT code", "energy_above_hull_meV_per_atom": 0, "magnetic_order": "none"}, "notes_on_the_results": {"notes": ["The supercell has 50 atoms, and its images lie 11.1 Å apart. In that cell, at one mean-value k-point, away from Γ, VASP relaxed two starting distortions with PBEsol, in which none bound the hole, and then the likeliest of them with r²SCAN+rVV10. In r²SCAN+rVV10, at that k-point, the undistorted cell's highest filled orbital is 78% on P, 13% on Sr and 9% on Zn, counting only what lies within spheres about the atoms.", "No self-trapped hole was found. From the likeliest starting structure it spread too far to count as localised in both functionals, even when the forces that it exerts on the atoms were artificially increased. So the trapping energy is given as 0. A large polaron, wider than the cell, isn't ruled out."]}, "run_times": {"this_property": ["Our DFT code, r²SCAN single point, 2 runs (10 atoms): 15 s (160 k-points) and 18 s (48 k-points) on 4 vCPUs (AMD EPYC).", "Our DFT code, r²SCAN single point with band energies, 2 runs (10 atoms, 48 k-points): 11 s (bands at 8 k-points) and 24 s (bands at 66 k-points) on 4 vCPUs (AMD EPYC).", "Our DFT code, r²SCAN DFPT Γ-point phonons, permittivity and Born charges with their ground state (10 atoms, 120 k-points, 540-point k-mesh for the density and further k-points of its own for the field's response): 68 s on 16 vCPUs (AMD EPYC).", "pydefect, finite-size charge corrections, 2 runs: 2 to 3 s each on 4 vCPUs (Intel Xeon)."]}}